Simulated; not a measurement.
{"series": "The Al vacancy on Al8Mo3 (space group C2/m)", "what_changes": "the face", "about": "These values are gathered from the members' own records, and the series may have further members that aren't given here. A pair of members is compared in the methods that have both. The methods disagree on it if two put it in opposite orders, each by more than any stated margin, and it's otherwise too close to tell if one is within that margin. Signs are counted likewise. A percentage is null where the mean size is within the margin. Agreement between methods doesn't show that they're right.", "quantities": [{"quantity": "its migration barrier in the easiest direction, in eV"}, {"quantity": "its activation energy in the easiest direction, with its effective formation from the bulk at the exact composition, in eV", "methods_and_checks": ["Plane-wave DFT, on the structures of each member's meta-GGA, which began from a learned potential's search. PBEsol and RPBE are single points. A migration barrier is the highest saddle of the lowest route found on which the defect advances without end, over the lowest form that has the same atoms, which needn't lie on that route. The faces are bare and relaxed, and are ideal cuts unless a note says otherwise. A plane's energy here is the mean of an ideal cut's two sides, so a single face of another plane can be lower. This method missed its lab check. The main method differed from 11 measured barriers of a metal's own adatom, on faces of Al, Cu, Ir, Rh and W, by 22% on average (9 too high), and gave no value for 1 more. Our limit for passing is 20%. Vacancies, formation energies and compounds' faces are unchecked."]}]}